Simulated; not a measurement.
{"formula": "InGa3N4", "space_group": "Cm", "property": "point defect", "of": {"defect": "N vacancy", "site": ["N", "2a", 0.4265, 0, 0.7427]}, "method": {"name": "DD-RSH-CAM supercell at one k-point, with the atoms held where r²SCAN left them after a search in PBEsol, and corrected for its size", "program": "VASP 6.6.1, with our DFT code for the band gap and the permittivities, and pydefect 0.10.1 for the correction", "known_error": "Seven anion vacancies' levels were 0.2 eV from measured ones on average."}, "notes": ["A shallow level's depth isn't the hybrid's own, since the model takes its mass and permittivity from the study in r²SCAN.", "The remaining notes are on the crystal's structure and ground state.", "The gap in r²SCAN is typically 20 to 30% too narrow, by our tests."], "caution": "Some of these results are doubtful; see the notes after them.", "values": {"host_band_gap_eV": 2.44, "stable_charges": [1, 0], "further_charges_may_be_stable": true, "transition_levels": [{"charges": "+1/0", "above_valence_band_eV": 2.43, "below_conduction_band_eV": 0.02, "kind": "shallow donor"}]}, "structure": {"cell": {"a": 12.063, "b": 3.266, "c": 5.681, "beta": 117.8}, "sites": [["In", "2a", 0, 0, 0], ["Ga", "2a", 0.2459, 0, 0.5812], ["Ga", "2a", 0.4981, 0, 0.5038], ["Ga", "2a", 0.7542, 0, 0.0913], ["N", "2a", 0.1994, 0, 0.1997], ["N", "2a", 0.4265, 0, 0.7427], ["N", "2a", 0.6864, 0, 0.6925], ["N", "2a", 0.9374, 0, 0.2919]], "relaxed_in": "r²SCAN", "starting_structure": "an ordered model of a disordered alloy, made by putting other elements into a structure from the Materials Project or the Crystallography Open Database and relaxing it with the learned potential PET-OMat"}, "ground_state": {"method": "r²SCAN", "program": "our DFT code", "energy_above_hull_meV_per_atom": 55, "magnetic_order": "none"}, "notes_on_the_results": {"notes": ["Charges from +3 to +1 were calculated, in a supercell of 72 atoms whose images lie 9.8 Å apart. There, at one mean-value k-point, away from Γ, VASP relaxed seven defect structures with PBEsol, and then, with r²SCAN, the best at each charge that the defect held. A relaxation stops, often at its first step in the second functional, once it is predicted to gain under 4 meV more in the first or 8 meV in the second, and that gain is counted. One that runs out of steps may have up to 50 meV left. The size correction (after Kumagai and Oba) uses a static permittivity of 10.6 to 11.5 by axis. Of three sites it is on the one that is lowest at a charge of +3, by 0.97 and 0.99 eV in PBEsol. Its other charges were started only there, and on another site its levels may differ. Of the four sites that N has, only three were calculated.", "VASP then ran DD-RSH-CAM on one of the defect's structures and on the perfect cell, with the atoms held. Those are the states that were stable in r²SCAN or might become so, and the hybrid hasn't tested any other charge. The valence-band top is the perfect cell's highest level, moved by r²SCAN's step from its k-point to the true top, and the gap of 2.4 eV is DD-RSH-CAM's by our DFT code. DD-RSH-CAM's share of exact exchange falls from 100% at short range to 17% at long range, which is the inverse of the crystal's electronic permittivity, and is half way between at 0.3 Å.", "As the Fermi level rises through the gap, the defect's charge goes from +1 to 0. (+1/0) is shallow: no supercell had that charge, and a hydrogen-like model with a calculated band mass of 0.15 free-electron masses binds it by roughly 0.018 eV. No negative state was found to be stable in the gap.", "Counting from the valence-band top, the study from r²SCAN's energies, in HSE06's gap of 2.2 eV, has (+1/0) shallow, about 0.018 eV from the conduction-band bottom by a hydrogen-like model.", "At a charge of +1, its 2 nearest Ga (at first 1.92 Å away) move about 0.2 Å outwards, and its 2 nearest In (at first 2.09 Å away) move about 0.2 Å inwards.", "No run was made at a charge of 0, so a deeper state there isn't ruled out. No run was made at a negative charge, since the search stops where PBEsol shows no level of the defect's own for more electrons, so such a state isn't ruled out."]}, "run_times": {"this_property": ["Our DFT code, r²SCAN DFPT permittivity and Born charges with their ground state (8 atoms, 240 k-points, 1,080-point k-mesh for the density and further k-points of its own for the field's response): 42 s on 16 vCPUs (AMD EPYC).", "Our DFT code, RPA@r²SCAN dielectric matrix at one q-point with its ground state (8 atoms, 6 k-points, 889 empty bands, 150 eV screening cutoff): 20 s on 4 vCPUs (AMD EPYC).", "Our DFT code, DD-RSH-CAM single point (8 atoms, 225 k-points): 64 s on 16 vCPUs (AMD EPYC).", "Our DFT code, DD-RSH-CAM's screened stand-in single point with band energies (8 atoms, 225 k-points, bands at 1 k-point): 91 s on 16 vCPUs (Intel Xeon).", "Our DFT code, r²SCAN single point (8 atoms, 96 k-points): 4 s on 4 vCPUs (AMD EPYC).", "Our DFT code, HSE06 single point with band energies (8 atoms, 225 k-points, bands at 1 k-point): 77 s on 16 vCPUs (AMD EPYC).", "Our DFT code, r²SCAN single point with band energies (8 atoms, 225 k-points, bands at 4 k-points): 9 s on 4 vCPUs (AMD EPYC).", "Our DFT code, r²SCAN DFPT Γ-point phonons, permittivity and Born charges with their ground state (8 atoms, 240 k-points, 1,080-point k-mesh for the density and further k-points of its own for the field's response): 61 s on 16 vCPUs (AMD EPYC).", "pydefect, finite-size charge corrections, 13 runs: 2 to 4 s each on 4 vCPUs (Intel Xeon), summing to 31 s.", "Its runs, timed or not, include those on the perfect crystal, and the semilocal search for the defect's structures."]}}